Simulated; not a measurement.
{"formula": "Mg2SnGeP4", "space_group": "I-4", "property": "point defect", "of": {"defect": "Al on Sn's site"}, "method": {"name": "r²SCAN supercell at one k-point, searched from several starting structures in PBEsol, corrected for its size, and set against HSE06's band edges", "program": "VASP 6.6.1, with our DFT code for the band edges and the permittivity, and pydefect 0.10.1 for the correction", "known_error": "Twenty-four acceptors' levels were 0.26 eV from measured ones on average, and mostly too deep, and localised holes were up to 0.8 eV too deep; formation energies were 0.5 eV off for Schottky and Frenkel pairs, nearly all in halides, and a like calculation of neutral oxygen vacancies was 0.8 eV off."}, "notes": ["Charges from +1 to −1 were calculated, in a supercell of 48 atoms whose images lie 10.8 Å apart. There, at one mean-value k-point, away from Γ, VASP relaxed ten defect structures with PBEsol, and then, with r²SCAN, the best at each charge that the defect held. A relaxation stops, often at its first step in the second functional, once it is predicted to gain under 4 meV more in the first or 8 meV in the second, and that gain is counted. One that runs out of steps may have up to 50 meV left. The size correction (after Kumagai and Oba) uses a static permittivity of 10.5 to 11.1 by axis.", "Only the nearest neighbours are listed, so longer bonds may be left out.", "The remaining notes are on the crystal's structure and ground state.", "The gap in r²SCAN is typically 20 to 30% too narrow, by our tests."], "caution": "Some of these results are doubtful; see the notes after them.", "values": {"host_band_gap_eV": 2.27, "stable_charges": [0, -1], "further_charges_may_be_stable": true, "transition_levels": [{"charges": "0/-1", "above_valence_band_eV": 0.15, "below_conduction_band_eV": 2.12}], "formation_energy_with_fermi_level_at_valence_band_top_eV": {"+1": 1.61, "0": 1.4, "-1": 1.56}, "formation_energy_with_fermi_level_in_mid_gap_eV": 0.42, "growth_for_these_energies": {"favours_the_defect": "most", "chemical_potentials_from_elements_at_0_K_eV": {"Al": -1.3, "Sn": -0.04}, "in_equilibrium_with": ["the phases into which the crystal would decompose, in its place", "solid Mg₃P₂ from the Materials Project", "solid MgP₄ from the Materials Project", "solid MgSnP₂ from the Materials Project", "solid AlP from the Materials Project"]}, "unpaired_electrons": {"0": 1, "-1": 0}}, "structure": {"cell": {"a": 5.827, "c": 11.085}, "sites": [["Mg", "2a", 0, 0, 0], ["Mg", "2c", 0, 0.5, 0.25], ["Sn", "2b", 0, 0, 0.5], ["Ge", "2d", 0, 0.5, 0.75], ["P", "8g", 0.2329, 0.2652, 0.6309]], "relaxed_in": "r²SCAN", "starting_structure": "a calculated one from the Open Quantum Materials Database"}, "ground_state": {"method": "r²SCAN", "program": "our DFT code", "energy_above_hull_meV_per_atom": 7, "magnetic_order": "none"}, "notes_on_the_results": {"notes": ["Aligned by the mean electrostatic potential, HSE06's valence-band top lies 0.28 eV below r²SCAN's, and its conduction-band bottom 0.11 eV above r²SCAN's, whose gap is 1.89 eV with the supercell's settings. These values leave out spin–orbit coupling, which hardly changes the ground state's gap. Unless it is said below, a deep level stays put while those edges move, so its depth changes by that edge's shift.", "At the level (0/−1) the hole is localised on a single P (one with 1 Al, 1 Ge and 2 Mg neighbours), though it is at the point of spreading. Its energy is taken from the orbital that it empties, in the distorted cell with that orbital filled, since r²SCAN would spread it out, and moves with the valence-band top from r²SCAN to HSE06. In our tests holes that spread this far over their neighbours came out 0.2 to 0.3 eV too deep in a cell of the usual size. So this acceptor may really be shallow. It isn't known whether the defect can turn positive, since no starting structure put a second hole into the first one's distortion.", "At a charge of −1, it has 4 P at 2.37 Å, where Sn had 4 P at 2.52 Å. At a charge of 0 the defect has the localised hole. 38% of its orbital is on one P, with 16% in all on two more P nearby. The first P's bond to Ge, of 2.33 Å, lengthens by 0.04 Å, its bond to Al, of 2.37 Å, lengthens by 0.08 Å, and its 2 bonds to Mg, of 2.52 to 2.55 Å, lengthen by between 0.10 and 0.26 Å.", "At a charge of +1 it or the atoms near it can rearrange, but the best such structure that was found misses being stable by 0.21 eV where it comes nearest: it has 4 P at 2.26 to 2.54 Å, where Sn had 4 P at 2.52 Å, and lies 0.4 Å off the site, and one P atom has moved 1.4 Å off its site, and two P have formed a bond of 2.25 Å.", "These energies put the crystal 7 meV per atom above its competing phases of other formulas, which is within the functional's error, so it is taken as level with them, which narrows the chemical potentials' range or fixes them.", "The following capture's numbers are only for information, and aren't settled, since the carrier is loosely trapped, and in GaN such a one's emission came out 0.8 eV too low. At a charge of 0 the defect can capture an electron from the conduction-band bottom, which frees 2.12 eV. The atoms then move, by 1.7 amu^½ Å in mass-weighted distance, and give 0.37 eV to phonons, so the emission peaks at 1.75 eV. Of that relaxation, 0.07 eV is the correction for the cell's size, mostly for the ions' polarisation beyond it. The motion and its forces are only those within the cell. By the forces that set off that motion, the phonons' mean energy is 34 meV, and so the Huang–Rhys factor is 11. That makes the band 0.26 eV wide at half its height in the cold, and 0.35 eV at 300 K. The two states' parabolas cross 2.1 eV up, which is the classical barrier to capture without light. Any error in HSE06's gap passes into these energies.", "With the Fermi level less than 0.71 eV below the conduction-band bottom its energy is below zero, so it would form until it had pushed the Fermi level back."]}, "run_times": {"this_property": ["Our DFT code, r²SCAN single point (8 atoms, 4×4×4 k-mesh): 5 s on 4 vCPUs (Intel Xeon 6975P-C).", "Our DFT code, HSE06 single point with band energies (8 atoms, 4×4×4 k-mesh, bands at 2 k-points): 51 s on 16 vCPUs (AMD EPYC).", "Our DFT code, r²SCAN single point with band energies (8 atoms, 5×5×5 k-mesh, bands at 4 k-points): 8 s on 4 vCPUs (AMD EPYC).", "Our DFT code, r²SCAN DFPT Γ-point phonons, permittivity and Born charges with their ground state (8 atoms, 75 k-points, 7×7×7 k-mesh for the density and further k-points of its own for the field's response): 69 s on 4 vCPUs (AMD EPYC 9R45).", "pydefect, finite-size charge corrections, 12 runs: 1 to 3 s each on 4 vCPUs, summing to 25 s.", "Its runs, timed or not, include those on the perfect crystal, and any on an element, but not those behind its hull of competing phases."]}}